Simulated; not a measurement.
{"series": "Loss of NCO from Sn(NCO)Z3 as a radical, in the gas", "what_changes": "the ligand Z, which stays", "about": "These values are gathered from the members' own records, and the series may have further members that aren't given here. A pair of members is compared in the methods that have both. The methods disagree on it if two put it in opposite orders, each by more than any stated margin, and it's otherwise too close to tell if one is within that margin. Signs are counted likewise. A percentage is null where the mean size is within the margin. Agreement between methods doesn't show that they're right.", "quantities": [{"quantity": "the reaction's enthalpy at 298 K, in kJ/mol", "methods_and_checks": ["Single points, in Gaussian bases, on PBE0-D3(BJ) structures, with shared vibrational and spin–orbit terms. CCSD(T) is in a triple-zeta basis, with MP2's correction to quadruple zeta. A member may never have been made. The check that follows covers only the members that are marked as within it. On 36 measured main-group bond enthalpies (nearly all to H, halogens or alkyls, and none of them to Ga or In), ωB97M-V is off by a mean of 10 kJ/mol (3.1%), and passes the marks that were set beforehand."], "members": [{"member": "SnH3(NCO) (Z = H)", "ωB97M-V": 376.7, "PBE0-D3(BJ)": 373.3, "r²SCAN-D4": 362.7, "ωB97M(2)": 385.8, "CCSD(T)": 379.7}, {"member": "SnMe3(NCO) (Z = Me)", "ωB97M-V": 405.4, "PBE0-D3(BJ)": 400.9, "r²SCAN-D4": 390.1, "ωB97M(2)": 414.6, "CCSD(T)": 409.7}, {"member": "SnCl3(NCO) (Z = Cl)", "ωB97M-V": 338.2, "PBE0-D3(BJ)": 331.1, "r²SCAN-D4": 320.4, "ωB97M(2)": 351.3, "CCSD(T)": 345.4}, {"member": "Sn(NCO)4 (Z = NCO, isocyanato)", "ωB97M-V": 347.1, "PBE0-D3(BJ)": 338.0, "r²SCAN-D4": 321.3, "ωB97M(2)": 358.3, "CCSD(T)": 354.4}], "agreement": {"margin": 4.0, "all methods": {"on_each_member's_sign": {"agree": 4, "disagree": 0}, "on_each_pair's_order": {"agree": 5, "disagree": 0, "too_close_to_tell": 1}}, "PBE0-D3(BJ) against ωB97M-V": {"on_each_member's_sign": {"agree": 4, "disagree": 0}, "on_each_pair's_order": {"agree": 6, "disagree": 0}, "mean_difference": -6.02, "mean_absolute_difference_as_percent_of_the_mean_size": 1.6, "mean_absolute_difference_in_changes_between_members_as_percent_of_their_mean_size": 8.5}, "r²SCAN-D4 against ωB97M-V": {"on_each_member's_sign": {"agree": 4, "disagree": 0}, "on_each_pair's_order": {"agree": 5, "disagree": 0, "too_close_to_tell": 1}, "mean_difference": -18.2, "mean_absolute_difference_as_percent_of_the_mean_size": 5.0, "mean_absolute_difference_in_changes_between_members_as_percent_of_their_mean_size": 16.4}, "ωB97M(2) against ωB97M-V": {"on_each_member's_sign": {"agree": 4, "disagree": 0}, "on_each_pair's_order": {"agree": 6, "disagree": 0}, "mean_difference": 10.7, "mean_absolute_difference_as_percent_of_the_mean_size": 2.9, "mean_absolute_difference_in_changes_between_members_as_percent_of_their_mean_size": 6.1}, "CCSD(T) against ωB97M-V": {"on_each_member's_sign": {"agree": 4, "disagree": 0}, "on_each_pair's_order": {"agree": 6, "disagree": 0}, "mean_difference": 5.45, "mean_absolute_difference_as_percent_of_the_mean_size": 1.5, "mean_absolute_difference_in_changes_between_members_as_percent_of_their_mean_size": 6.8}}}, {"quantity": "the length of the bond that breaks, in Å", "methods_and_checks": ["Relaxed in PBE0-D3(BJ), in the DFT code. On 33 measured gas-phase bond lengths, PBE0-D3(BJ) is off by a mean of 0.009 Å (0.5%), and passes the marks that were set beforehand."], "members": [{"member": "SnH3(NCO) (Z = H)", "PBE0-D3(BJ)": 2.025}, {"member": "SnMe3(NCO) (Z = Me)", "PBE0-D3(BJ)": 2.049}, {"member": "SnCl3(NCO) (Z = Cl)", "PBE0-D3(BJ)": 1.987}, {"member": "Sn(NCO)4 (Z = NCO, isocyanato)", "PBE0-D3(BJ)": 1.988}]}]}